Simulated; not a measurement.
{"formula": "Co21Ga1.5Cr0.5B6", "space_group": "Fm-3m", "property": "random alloy", "of": {"alloy": "Co21(Ga1-xCrx)2B6", "x": 0.25}, "method": {"name": "r²SCAN on a special quasirandom cell of 116 atoms, at 0 K and without the entropy of mixing", "program": "The DFT code, and icet 4.0 for the arrangement", "known_error": "We have no test on such alloys, and in our tests on eight alloys of two metals, the mixing energy missed the measured or fitted one by 17 meV per atom on average, and by 48 in Cu–Au."}, "notes": ["In our tests two codes' mixing energies differed by up to 1.3 meV per atom, which here would be 0.10 eV in the interaction parameter.", "In our tests on metals, r²SCAN made strong magnets' moments 14% too large on average, and gave moments to many that have no magnetic order, which can also shift a mixing energy.", "The cell holds only 2 Cr atoms, so it is a rough stand-in for a random alloy.", "The distances are means over each shared site's 4 nearest atoms.", "r²SCAN puts the magnetic metals Cr, Fe and Co too low in energy beside many of their compounds, so one that has been made can seem unstable, most of all where that element is among its competing phases. In our tests, the formation energies of CoSb, Co₂P, Zr₂Co, HfCo₂, FeGe, FeSi and Cr₃Si lay about 0.1 to 0.2 eV per atom above measured ones, but those of Pt's alloys with Cr or Fe (CrPt₃, FePt, FePt₃ and Fe₃Pt) lay about as far below."], "structure": {"cell": {"a": 10.391}, "sites": [["Co", "4a", 0, 0, 0], ["Co", "32f", 0.3815, 0.3815, 0.3815], ["Co", "48h", 0, 0.1703, 0.1703], [{"Ga": 0.75, "Cr": 0.25}, "8c", 0.25, 0.25, 0.25], ["B", "24e", 0.2777, 0, 0]], "relaxed_in": "r²SCAN", "starting_structure": "one between the relaxed Co21Ga2B6 and Cr2Co21B6, both begun in the structure of Co21Ga2B6, which is a calculated one from the Materials Project"}, "values": {"mixing_energy_meV_per_atom": -1.4, "interaction_parameter_eV_per_shared_site": -0.108, "formation_energy_eV_per_atom": -0.104, "net_spin_moment_μB_per_atom": 0.88, "mean_sizes_of_spin_moments_in_atomic_spheres_μB": {"Co": 1.38, "Cr": 2.43, "B": 0.09}, "density_g_per_cm3": 8.48, "volume_Å3_per_atom": 9.67, "volume_above_vegards_law_percent": -0.1, "mean_nearest_neighbour_distances_Å": {"Co–Ga": 2.37, "Co–Cr": 2.34}}, "ground_state": {"method": "r²SCAN", "program": "dft", "energy_above_hull_meV_per_atom": 39}, "notes_on_the_results": {"notes": ["Among measured and predicted phases the hull is of Co, CoB (Pnma), CoGa (Pm-3m) and CrB (I4_1/amd), and lies 40 meV per atom below the end members in this structure, from which the mixing energy is taken.", "The mixing energy takes the end members on the cell's own k-points, and would be −1.3 meV per atom with them on their usual meshes. In our tests on small cells of metals, the k-points left errors of up to 4 meV per atom in the mixing energy.", "The cell's spins were started in the ferromagnetic order that was found for Co21Ga2B6, but any on Cr as they lie in Cr2Co21B6. No other start was tried, so a lower state may exist, and a real alloy's spins may be disordered. The mixing energy is taken from each end member's own lowest state, which for Cr2Co21B6 is ferrimagnetic.", "Co21Ga2B6 has no spin on some or all of the sites of Cr, whose spins were started all parallel, which needn't be their own order.", "Of its spins, 2 of the 2 on Cr ended against the net moment, and none had turned over.", "The structure is the supercell's average, in Co21Ga2B6's symmetry, and the atoms lie up to 0.03 Å from its sites. A learned potential took the relaxation's first steps, and DFT finished it.", "The formation energy is relative to ferromagnetic fcc Co (lower in r²SCAN than its usual form), antiferromagnetic bcc Cr, α-Ga and α-rhombohedral B."]}, "run_times": {"this_property": ["r²SCAN single point, 9 runs: from 13 s (29 atoms, 3×3×3 k-mesh, spin-polarised) to 3.9 min (29 atoms, 6×6×6 k-mesh, spin-polarised, light settings) on 4 vCPUs, summing to 14 min.", "r²SCAN relaxation, 4 runs (29 atoms, 5×5×5 k-mesh, spin-polarised): from 15 s to 45 s (both of those: 7 steps) on 16 vCPUs (AMD EPYC), summing to 1.8 min.", "r²SCAN single point, with its SCF unconverged, 5 runs (29 atoms, 6×6×6 k-mesh, spin-polarised, light settings): 5.1 to 46 min each on 4 vCPUs, summing to 88 min.", "r²SCAN single point, with its SCF unconverged (29 atoms, 6×6×6 k-mesh, spin-polarised, light settings): 12 min on 16 vCPUs (AMD EPYC).", "r²SCAN single point, 2 runs (29 atoms, 6×6×6 k-mesh, spin-polarised, light settings): 2.9 to 3.2 min each on 16 vCPUs (AMD EPYC).", "r²SCAN single point, 2 runs (29 atoms, 6×6×6 k-mesh, spin-polarised, light settings): 2.9 to 4.5 min each on 32 vCPUs.", "r²SCAN single point, 2 runs (29 atoms, 6×6×6 k-mesh, spin-polarised, light settings): 2.0 to 6.6 min each on one H100 GPU.", "r²SCAN single point with band energies (29 atoms, 7×7×7 k-mesh, bands at 47 k-points, spin-polarised): 80 s on 4 vCPUs (AMD EPYC 9R45).", "The learned potential PET-OMat, first guess at the structure, which DFT may not use (29 atoms): 12 s on 4 vCPUs (AMD EPYC).", "r²SCAN single point, 3 runs (29 atoms): from 26 s (6×6×6 k-mesh, light settings) to 47 s (4×4×4 k-mesh, spin-polarised) on 4 vCPUs (Intel Xeon), summing to 99 s.", "r²SCAN single point, 90 runs (spin-polarised): from 8 s (29 atoms, 5×5×5 k-mesh, light settings) to 13 min (29 atoms, 6×6×6 k-mesh, light settings) on 16 vCPUs, summing to 2.6 h.", "r²SCAN single point (116 atoms, 100 k-points, spin-polarised): 32 min on 32 vCPUs (Intel Xeon).", "r²SCAN relaxation, 7 runs (spin-polarised): from 18 s (29 atoms, 5×5×5 k-mesh, 7 steps) to 67 min (116 atoms, 45 k-points, 7 steps) on 16 vCPUs, summing to 71 min.", "r²SCAN single point with band energies (29 atoms, 7×7×7 k-mesh, bands at 47 k-points, spin-polarised): 51 s on 16 vCPUs (Intel Xeon).", "The learned potential PET-OMat, relaxations of the shaken end members, with the choice of their supercell (116 atoms): 46 s on 4 vCPUs (AMD EPYC).", "icet and the learned potential PET-OMat, search for a special quasirandom structure, and its relaxation to start DFT from (116 atoms): 33 s on 4 vCPUs (AMD EPYC).", "Together these used 94 vCPU-hours and 8.6 min of an H100.", "Its runs, timed or not, include those on its pure end members."]}}